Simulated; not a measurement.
{"formula": "NiMn3O8", "space_group": "R-3m", "property": "Bader charges", "method": {"name": "r²SCAN+U+rVV10 (U = 2.4 eV on Ni and 1.7 eV on Mn), with Bader's analysis of the density", "program": "our DFT code", "known_error": "In our tests on over 100 crystals, our DFT code's and VASP's mean charges of an element differed by 0.01 e in the median, and by about 0.3 e at most, in perchlorates, where our DFT code's match a calculation with all the electrons."}, "notes": ["Sites are numbered by element in the order of the structure's list, and are given only where an element's atoms differ by 0.05 e or more.", "A Bader charge is not an oxidation state: in a salt it's usually smaller, and in an alloy it also counts how the atoms share the space.", "Our own script averages the atoms' charges, and gives any maximum of the density on a bond between two like atoms of a non-metal or metalloid to those atoms.", "The remaining notes are on the crystal's structure and ground state.", "In our tests on oxides, the gap in r²SCAN with a U missed measured ones by 0.5 eV on average, and was about as often too wide as too narrow.", "r²SCAN+U+rVV10 can choose the wrong magnetic order, or give one to a crystal that really has none."], "caution": "The crystal's structure or ground state is in some doubt; see the notes after the results.", "structure": {"cell": {"a": 5.685, "c": 13.224}, "sites": [["Ni", "3a", 0, 0, 0], ["Mn", "9e", 0.5, 0, 0], ["O", "6c", 0, 0, 0.2618], ["O", "18h", 0.1645, 0.8355, 0.0715]], "relaxed_in": "r²SCAN+U+rVV10 (U = 2.4 eV on Ni and 1.7 eV on Mn)", "starting_structure": "a calculated one from the Alexandria database"}, "values": {"mean_charges_e": {"Ni": 1.54, "Mn": 1.99, "O": -0.94}, "charges_of_unlike_sites_e": {"O1": -0.99, "O2": -0.92}, "mean_basin_volumes_Å3": {"Ni": 6.8, "Mn": 6.7, "O": 12.0}}, "ground_state": {"method": "r²SCAN+U+rVV10", "program": "our DFT code", "energy_above_hull_meV_per_atom": 130, "magnetic_order": "ferromagnetic", "kind_of_order_is_decided_in_this_method": false}, "notes_on_the_results": {"notes": ["The remaining notes are on the crystal's structure and ground state.", "The magnetic order is undecided, since the lowest states are too close to rank with confidence.", "The gap depends on the order: in r²SCAN+U+rVV10 and on the same k-points, another state, with opposed spins and no net moment, has a gap that is 0.21 eV wider."]}, "run_times": {"this_property": ["Our DFT code, r²SCAN+U+rVV10 single point with Bader charges (12 atoms, 400 k-points, spin-polarised): 20 s on 16 vCPUs (AMD EPYC)."]}}